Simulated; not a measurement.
{"series": "Core levels of the products of the adsorption of W(CO)6 on the close-packed faces of bare metals", "what_changes": "the metal", "about": "These values are gathered from the members' own records, and the series may have further members that aren't given here. A pair of members is compared in the methods that have both. The methods disagree on it if two put it in opposite orders, each by more than any stated margin, and it's otherwise too close to tell if one is within that margin. Signs are counted likewise. A percentage is null where the mean size is within the margin. Agreement between methods doesn't show that they're right.", "quantities": [{"quantity": "W 4f7/2 binding energy from the Fermi level, in eV", "methods_and_checks": ["Plane-wave PAW DFT in VASP 6.6.1, as the difference of total energies with and without a core hole, corrected on a surface for the hole's periodic images. Each functional takes the same structure, which r²SCAN+rVV10 in our DFT code relaxed, mostly from a learned potential's proposal. Each element's binding energies are tied to one measured line, so the functionals' agreement on their size shows little, and it's their changes between members that test them. The runs have a frozen core, and on our test molecules r²SCAN's 2p shifts of Al, Si, P and S were on average 6 to 7% larger than all-electron PySCF's, by up to 0.6 eV, and some metals' were off by as large a share or more. A small shift whose initial- and final-state parts nearly cancel can be off by a larger one. A member with unlike atoms of an element gives the sort that its note names. Unless the quantity names an element, that atom can be of another element from one member to the next, as the one that binds comes first. Outside metals each face has its own zero, its vacuum level, so a change of binding energy between faces includes that of their potentials, and spectra wouldn't show it as it stands. Members can differ in their site and coverage, and their own records have the known errors."], "members": [{"member": "bare Al(111)", "note": "4f7/2 of W in C6O5W, bonded to 6 C, and to Al of the surface; its sort is unchecked against measurements", "r²SCAN": 31.36, "RPBE": 31.36, "PBEsol": 31.33}, {"member": "bare Co(0001)", "note": "4f7/2 of W in C5O5W, bonded to 5 C, and to 3 Co of the surface; its sort is unchecked against measurements", "r²SCAN": 30.96, "RPBE": 30.98, "PBEsol": 30.95}, {"member": "bare Cu(111)", "note": "4f7/2 of W in C5O5W, bonded to 5 C, and to 3 Cu of the surface; its sort is unchecked against measurements", "r²SCAN": 31.21, "RPBE": 31.23, "PBEsol": 31.17}, {"member": "bare Ru(0001)", "note": "4f7/2 of W in C5O5W, bonded to 5 C, and to 3 Ru of the surface; its sort is unchecked against measurements", "r²SCAN": 31.07, "RPBE": 31.09, "PBEsol": 31.06}, {"member": "bare Rh(111)", "note": "4f7/2 of W in C4O4W, bonded to 4 C, and to 3 Rh of the surface; its sort is unchecked against measurements", "r²SCAN": 30.92, "RPBE": 30.95, "PBEsol": 30.93}, {"member": "bare Pd(111)", "note": "4f7/2 of W in C5O5W, bonded to 5 C, and to 2 Pd of the surface; its sort is unchecked against measurements", "r²SCAN": 31.04, "RPBE": 31.06, "PBEsol": 31.02}, {"member": "bare Ta(110)", "note": "4f7/2 of W in C5O5W, bonded to 5 C, and to 2 Ta of the surface; its own record has a doubt; its sort is unchecked against measurements", "r²SCAN": 31.24, "RPBE": 31.24, "PBEsol": 31.22}, {"member": "bare W(110)", "note": "4f7/2 of W in C5O5W, bonded to 5 C, and to 3 W of the surface; its sort is unchecked against measurements", "r²SCAN": 31.1, "RPBE": 31.13, "PBEsol": 31.1}, {"member": "bare Ir(111)", "note": "4f7/2 of W in C4O4W, bonded to 4 C, and to 3 Ir of the surface; its sort is unchecked against measurements", "r²SCAN": 30.99, "RPBE": 31.0}], "agreement": {"margin": 0.1, "all methods": {"on_each_member's_sign": {"agree": 9, "disagree": 0}, "on_each_pair's_order": {"agree": 24, "disagree": 0, "too_close_to_tell": 12}}, "RPBE against r²SCAN": {"on_each_member's_sign": {"agree": 9, "disagree": 0}, "on_each_pair's_order": {"agree": 25, "disagree": 0, "too_close_to_tell": 11}, "mean_difference": 0.0167, "mean_absolute_difference_as_percent_of_the_mean_size": 0.1, "mean_absolute_difference_in_changes_between_members_as_percent_of_their_mean_size": 7.4}, "PBEsol against r²SCAN": {"on_each_member's_sign": {"agree": 8, "disagree": 0}, "on_each_pair's_order": {"agree": 20, "disagree": 0, "too_close_to_tell": 8}, "mean_difference": -0.015, "mean_absolute_difference_as_percent_of_the_mean_size": 0.1, "mean_absolute_difference_in_changes_between_members_as_percent_of_their_mean_size": 10.8}}}, {"quantity": "O 1s binding energy from the Fermi level, in eV", "methods_and_checks": ["Plane-wave PAW DFT in VASP 6.6.1, as the difference of total energies with and without a core hole, corrected on a surface for the hole's periodic images. Each functional takes the same structure, which r²SCAN+rVV10 in our DFT code relaxed, mostly from a learned potential's proposal. Each element's binding energies are tied to one measured line, so the functionals' agreement on their size shows little, and it's their changes between members that test them. The runs have a frozen core, and on our test molecules r²SCAN's 2p shifts of Al, Si, P and S were on average 6 to 7% larger than all-electron PySCF's, by up to 0.6 eV, and some metals' were off by as large a share or more. A small shift whose initial- and final-state parts nearly cancel can be off by a larger one. A member with unlike atoms of an element gives the sort that its note names. Unless the quantity names an element, that atom can be of another element from one member to the next, as the one that binds comes first. Outside metals each face has its own zero, its vacuum level, so a change of binding energy between faces includes that of their potentials, and spectra wouldn't show it as it stands. Members can differ in their site and coverage, and their own records have the known errors."], "members": [{"member": "bare Al(111)", "note": "1s of O, bonded to 3 Al of the surface; its sort is unchecked against measurements", "r²SCAN": 530.99, "RPBE": 530.9, "PBEsol": 531.11}, {"member": "bare Co(0001)", "note": "1s of O in C5O5W, bonded to C, and to Co of the surface; the mean of 1 at 530.86 and 1 at 531.38 in r²SCAN; its sort is unchecked against measurements", "r²SCAN": 531.12, "RPBE": 531.12, "PBEsol": 531.24}, {"member": "bare Cu(111)", "note": "1s of O in CO, bonded to C; its sort is unchecked against measurements", "r²SCAN": 531.36, "RPBE": 531.33, "PBEsol": 531.44}, {"member": "bare Ru(0001)", "note": "1s of O in C5O5W, bonded to C, and to Ru of the surface; the mean of 1 at 530.61 and 1 at 531.31 in r²SCAN; its sort is unchecked against measurements", "r²SCAN": 530.96, "RPBE": 530.96, "PBEsol": 531.1}, {"member": "bare Rh(111)", "note": "1s of O in C4O4W, bonded to C, and to Rh of the surface; its sort is unchecked against measurements", "r²SCAN": 531.1, "RPBE": 531.1, "PBEsol": 531.22}, {"member": "bare Pd(111)", "note": "1s of O in C5O5W, bonded to C; the mean of 4 at 531.20 and 1 at 532.43 in r²SCAN; its own record has a doubt; its sort is unchecked against measurements", "r²SCAN": 531.45, "RPBE": 531.42, "PBEsol": 531.49}, {"member": "bare Ta(110)", "note": "1s of O in C5O5W, bonded to C, and to 3 Ta of the surface; its own record has a doubt; its sort is unchecked against measurements", "r²SCAN": 532.04, "RPBE": 532.06, "PBEsol": 532.25}, {"member": "bare W(110)", "note": "1s of O in C5O5W, bonded to C, and to 2 W of the surface; its sort is unchecked against measurements", "r²SCAN": 531.32, "RPBE": 531.39, "PBEsol": 531.57}, {"member": "bare Ir(111)", "note": "1s of O in C4O4W, bonded to C; the mean of 1 at 530.74 and 3 at 531.71 in r²SCAN; its sort is unchecked against measurements", "r²SCAN": 531.47, "RPBE": 531.44}], "agreement": {"margin": 0.1, "all methods": {"on_each_member's_sign": {"agree": 9, "disagree": 0}, "on_each_pair's_order": {"agree": 29, "disagree": 0, "too_close_to_tell": 7}}, "RPBE against r²SCAN": {"on_each_member's_sign": {"agree": 9, "disagree": 0}, "on_each_pair's_order": {"agree": 29, "disagree": 0, "too_close_to_tell": 7}, "mean_difference": -0.01, "mean_absolute_difference_as_percent_of_the_mean_size": 0.0, "mean_absolute_difference_in_changes_between_members_as_percent_of_their_mean_size": 13.1}, "PBEsol against r²SCAN": {"on_each_member's_sign": {"agree": 8, "disagree": 0}, "on_each_pair's_order": {"agree": 23, "disagree": 0, "too_close_to_tell": 5}, "mean_difference": 0.135, "mean_absolute_difference_as_percent_of_the_mean_size": 0.0, "mean_absolute_difference_in_changes_between_members_as_percent_of_their_mean_size": 20.1}}}, {"quantity": "C 1s binding energy from the Fermi level, in eV", "methods_and_checks": ["Plane-wave PAW DFT in VASP 6.6.1, as the difference of total energies with and without a core hole, corrected on a surface for the hole's periodic images. Each functional takes the same structure, which r²SCAN+rVV10 in our DFT code relaxed, mostly from a learned potential's proposal. Each element's binding energies are tied to one measured line, so the functionals' agreement on their size shows little, and it's their changes between members that test them. The runs have a frozen core, and on our test molecules r²SCAN's 2p shifts of Al, Si, P and S were on average 6 to 7% larger than all-electron PySCF's, by up to 0.6 eV, and some metals' were off by as large a share or more. A small shift whose initial- and final-state parts nearly cancel can be off by a larger one. A member with unlike atoms of an element gives the sort that its note names. Unless the quantity names an element, that atom can be of another element from one member to the next, as the one that binds comes first. Outside metals each face has its own zero, its vacuum level, so a change of binding energy between faces includes that of their potentials, and spectra wouldn't show it as it stands. Members can differ in their site and coverage, and their own records have the known errors."], "members": [{"member": "bare Al(111)", "note": "1s of C in C6O5W, bonded to W, and to 3 Al of the surface; its sort is unchecked against measurements", "r²SCAN": 281.47, "RPBE": 281.66, "PBEsol": 281.93}, {"member": "bare Co(0001)", "note": "1s of C in C5O5W, bonded to O and W, and to 3 Co of the surface; its sort is unchecked against measurements", "r²SCAN": 285.23, "RPBE": 285.21, "PBEsol": 285.42}, {"member": "bare Cu(111)", "note": "1s of C in CO, bonded to O, and to 3 Cu of the surface; its sort is unchecked against measurements", "r²SCAN": 285.61, "RPBE": 285.51, "PBEsol": 285.75}, {"member": "bare Ru(0001)", "note": "1s of C in CO, bonded to O, and to 3 Ru of the surface; its sort is unchecked against measurements", "r²SCAN": 285.07, "RPBE": 285.03, "PBEsol": 285.23}, {"member": "bare Rh(111)", "note": "1s of C in CO, bonded to O, and to 3 Rh of the surface; its sort is unchecked against measurements", "r²SCAN": 285.23, "RPBE": 285.19, "PBEsol": 285.39}, {"member": "bare Pd(111)", "note": "1s of C in CO, bonded to O, and to 3 Pd of the surface; its sort is unchecked against measurements", "r²SCAN": 285.54, "RPBE": 285.5, "PBEsol": 285.7}, {"member": "bare Ta(110)", "note": "1s of C in CO, bonded to O, and to 4 Ta of the surface; its own record has a doubt; its sort is unchecked against measurements", "r²SCAN": 284.08, "RPBE": 284.15, "PBEsol": 284.39}, {"member": "bare W(110)", "note": "1s of C in C5O5W, bonded to O and W, and to 3 W of the surface; the mean of 1 at 284.32 and 1 at 284.79 in r²SCAN; its sort is unchecked against measurements", "r²SCAN": 284.55, "RPBE": 284.6, "PBEsol": 284.82}, {"member": "bare Ir(111)", "note": "1s of C in CO, bonded to O, and to Ir of the surface; its sort is unchecked against measurements", "r²SCAN": 286.12, "RPBE": 285.93}], "agreement": {"margin": 0.1, "all methods": {"on_each_member's_sign": {"agree": 9, "disagree": 0}, "on_each_pair's_order": {"agree": 34, "disagree": 0, "too_close_to_tell": 2}}, "RPBE against r²SCAN": {"on_each_member's_sign": {"agree": 9, "disagree": 0}, "on_each_pair's_order": {"agree": 34, "disagree": 0, "too_close_to_tell": 2}, "mean_difference": -0.0133, "mean_absolute_difference_as_percent_of_the_mean_size": 0.0, "mean_absolute_difference_in_changes_between_members_as_percent_of_their_mean_size": 8.8}, "PBEsol against r²SCAN": {"on_each_member's_sign": {"agree": 8, "disagree": 0}, "on_each_pair's_order": {"agree": 26, "disagree": 0, "too_close_to_tell": 2}, "mean_difference": 0.231, "mean_absolute_difference_as_percent_of_the_mean_size": 0.1, "mean_absolute_difference_in_changes_between_members_as_percent_of_their_mean_size": 8.7}}}, {"quantity": "shift from the substrate's own line, of a surface atom that the species has changed, in eV", "methods_and_checks": ["Plane-wave PAW DFT in VASP 6.6.1, as the difference of total energies with and without a core hole, corrected on a surface for the hole's periodic images. Each functional takes the same structure, which r²SCAN+rVV10 in our DFT code relaxed, mostly from a learned potential's proposal. Each element's binding energies are tied to one measured line, so the functionals' agreement on their size shows little, and it's their changes between members that test them. The runs have a frozen core, and on our test molecules r²SCAN's 2p shifts of Al, Si, P and S were on average 6 to 7% larger than all-electron PySCF's, by up to 0.6 eV, and some metals' were off by as large a share or more. A small shift whose initial- and final-state parts nearly cancel can be off by a larger one. A member with unlike atoms of an element gives the sort that its note names. Unless the quantity names an element, that atom can be of another element from one member to the next, as the one that binds comes first. Outside metals each face has its own zero, its vacuum level, so a change of binding energy between faces includes that of their potentials, and spectra wouldn't show it as it stands. Members can differ in their site and coverage, and their own records have the known errors."], "members": [{"member": "bare Al(111)", "note": "2p3/2 of surface Al bonded to 3 Al, and to O, C and W of the species; its sort is unchecked against measurements", "r²SCAN": 0.31, "RPBE": 0.34, "PBEsol": 0.33}, {"member": "bare Co(0001)", "note": "2p3/2 of surface Co bonded to 9 Co, and to C of the species; its own record has a doubt; its sort is unchecked against measurements", "r²SCAN": -0.21, "RPBE": -0.2, "PBEsol": -0.21}, {"member": "bare Cu(111)", "note": "2p3/2 of surface Cu bonded to 9 Cu, and to C of the species; its sort is unchecked against measurements", "r²SCAN": 0.21, "RPBE": 0.2, "PBEsol": 0.2}, {"member": "bare Ru(0001)", "note": "3d5/2 of surface Ru bonded to 9 Ru, and to 2 C of the species; its sort is unchecked against measurements", "r²SCAN": -0.27, "RPBE": -0.25, "PBEsol": -0.25}, {"member": "bare Rh(111)", "note": "3d5/2 of surface Rh bonded to 9 Rh, and to C of the species; its sort is unchecked against measurements", "r²SCAN": -0.36, "RPBE": -0.35, "PBEsol": -0.36}, {"member": "bare Pd(111)", "note": "3d5/2 of surface Pd bonded to 9 Pd, and to C of the species; its sort is unchecked against measurements", "r²SCAN": 0.42, "RPBE": 0.37, "PBEsol": 0.34}, {"member": "bare Ta(110)", "note": "4f7/2 of surface Ta bonded to 10 Ta, and to 2 C and O of the species; its own record has a doubt; its sort is unchecked against measurements", "r²SCAN": 0.61, "RPBE": 0.55, "PBEsol": 0.52}, {"member": "bare W(110)", "note": "4f7/2 of surface W bonded to 10 W, and to C and W of the species; its sort is unchecked against measurements", "r²SCAN": -0.06, "RPBE": -0.07, "PBEsol": -0.07}, {"member": "bare Ir(111)", "note": "4f7/2 of surface Ir bonded to 9 Ir, and to C of the species; its sort is unchecked against measurements", "r²SCAN": 0.2, "RPBE": 0.16}], "agreement": {"margin": 0.1, "all methods": {"on_each_member's_sign": {"agree": 8, "disagree": 0, "too_close_to_tell": 1}, "on_each_pair's_order": {"agree": 31, "disagree": 0, "too_close_to_tell": 5}}, "RPBE against r²SCAN": {"on_each_member's_sign": {"agree": 8, "disagree": 0, "too_close_to_tell": 1}, "on_each_pair's_order": {"agree": 31, "disagree": 0, "too_close_to_tell": 5}, "mean_difference": -0.0111, "mean_absolute_difference_as_percent_of_the_mean_size": 9.1, "mean_absolute_difference_in_changes_between_members_as_percent_of_their_mean_size": 9.5}, "PBEsol against r²SCAN": {"on_each_member's_sign": {"agree": 7, "disagree": 0, "too_close_to_tell": 1}, "on_each_pair's_order": {"agree": 24, "disagree": 0, "too_close_to_tell": 4}, "mean_difference": -0.0187, "mean_absolute_difference_as_percent_of_the_mean_size": 9.4, "mean_absolute_difference_in_changes_between_members_as_percent_of_their_mean_size": 10.9}}}]}